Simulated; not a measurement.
{"formula": "MgRhIr2B", "space_group": "P4/mmm", "property": "Bader charges", "method": {"name": "r²SCAN, with Bader's analysis of the density", "program": "our DFT code", "known_error": "In our tests on over 100 crystals, our DFT code's and VASP's mean charges of an element differed by 0.01 e in the median, and by about 0.3 e at most, in perchlorates, where our DFT code's match a calculation with all the electrons."}, "notes": ["A Bader charge is not an oxidation state: in a salt it's usually smaller, and in an alloy it also counts how the atoms share the space.", "Our own script averages the atoms' charges, and gives any maximum of the density on a bond between two like atoms of a non-metal or metalloid to those atoms.", "Electrons between the atoms, as in an electride, count as an atom's unless the density has a maximum there.", "The values leave out spin–orbit coupling."], "structure": {"cell": {"a": 4.082, "c": 4.078}, "sites": [["Mg", "1a", 0, 0, 0], ["Rh", "1c", 0.5, 0.5, 0], ["Ir", "2e", 0, 0.5, 0.5], ["B", "1d", 0.5, 0.5, 0.5]], "relaxed_in": "r²SCAN", "starting_structure": "a calculated one from the Alexandria database"}, "values": {"mean_charges_e": {"Mg": 1.66, "Rh": -0.33, "Ir": -0.69, "B": 0.06}, "mean_basin_volumes_Å3": {"Mg": 5.3, "Rh": 17.2, "Ir": 20.0, "B": 5.4}}, "ground_state": {"method": "r²SCAN", "program": "our DFT code", "energy_above_hull_meV_per_atom": 85, "magnetic_order": "none"}, "run_times": {"this_property": ["Our DFT code, r²SCAN single point with Bader charges (5 atoms, 1,296 k-points): 23 s on 4 vCPUs (AMD EPYC)."]}}